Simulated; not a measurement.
{"formula": "RbAgFeBr5", "space_group": "C2/c", "property": "band gap", "method": {"name": "HSE06, without phonons or spin–orbit coupling", "program": "dft", "known_error": "In our tests on 44 magnetic insulators of 3d metals, HSE06 missed the measured gap, mostly an edge of absorption, by 0.7 eV on average, and was usually too wide."}, "notes": ["Whether the gap is direct is judged in the zone of the magnetic cell, which is twice as large as the crystal's primitive cell and folds its bands.", "The remaining notes are on the crystal's structure and ground state.", "r²SCAN+U+rVV10 can choose the wrong magnetic order, or give one to a crystal that really has none."], "structure": {"cell": {"a": 9.516, "b": 12.869, "c": 9.19, "beta": 111.29}, "sites": [["Rb", "4e", 0, 0.3466, 0.25], ["Ag", "4a", 0, 0, 0], ["Fe", "4e", 0, 0.6761, 0.25], ["Br", "4e", 0, 0.0849, 0.25], ["Br", "8f", 0.1249, 0.2176, 0.627], ["Br", "8f", 0.1708, 0.4278, 0.9487]], "relaxed_in": "r²SCAN+U+rVV10 (U = 2.5 eV on Fe)", "starting_structure": "a calculated one from the Alexandria database"}, "values": {"band_gap_eV": 1.79, "gap_type": "direct", "least_direct_gap_eV": 1.79, "sizes_of_the_largest_moments_within_atomic_spheres_μB": {"Fe": 3.92, "Br": 0.13}}, "ground_state": {"method": "r²SCAN+U+rVV10", "program": "dft", "energy_above_hull_meV_per_atom": 39, "band_gap_eV": 0.95, "magnetic_order": "antiferromagnetic"}, "run_times": {"this_property": ["HSE06 single point with band energies (32 atoms, 6 k-points, bands at 6 k-points, spin-polarised): 2.5 min on 32 vCPUs (Intel Xeon)."]}}